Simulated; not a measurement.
{"formula": "Hf2Rh6B", "space_group": "Fm-3m", "property": "optical response and colour of a metal", "method": {"name": "r²SCAN", "program": "dft", "known_error": "In our tests on 21 metals, its reflectance near 633 nm missed the measured one by 4 percentage points in the median, but by 19 to 28 in copper, TiN and AuAl₂, and in an earlier test by 38 in VN."}, "notes": ["The spectrum is that of independent particles, without local fields or spin–orbit coupling. The free electrons' damping isn't calculated, but taken as 0.1 eV. The transitions between bands are smeared by 0.1 eV, and their lifetimes, which would smooth peaks and dips, are left out.", "A reflectance is a flat surface's at normal incidence, and the colour is that of its mirror reflection in daylight. They and ε are means over polarisations. The film is free-standing and has that mean ε, and the sunlight is AM1.5G. The sphere is far smaller than the wavelength, and a value for a range is a mean over photon energy.", "The lowest plasmon is taken as the first energy at which ε₁ rises through zero with an ε₂ under 2, or under 5 if that zero is sharp. The strongest peak of energy loss can lie far higher. Over 8 eV ε₁ often grazes zero, so the plasmon can be many eV wide, and another zero could have counted. Its energy hasn't been tested against measurement."], "values": {"unscreened_plasma_energy_of_free_electrons_eV": 4.72, "lowest_plasmon_eV": 12.24, "interband_onset_eV": null, "reflectance_percent": {"450 nm": 51, "550 nm": 48, "633 nm": 49, "650 nm": 50}, "permittivity_at_633_nm": {"ε1": 10, "ε2": 21}, "interband_ε2": {"0.5 eV": 36, "0.75 eV": 38, "1 eV": 31, "1.25 eV": 17, "1.5 eV": 13, "2 eV": 20, "3 eV": 26, "5 eV": 12}, "colour_CIELAB": {"L*": 75, "a*": 2, "b*": -3, "C*": 4}, "sunlight_absorbed_by_an_opaque_piece_percent": 46, "daylight_through_a_10_nm_film_percent": 22, "absorption_of_a_small_sphere_in_water_um2_per_um3": {"400 to 700 nm": 8.4, "700 to 1350 nm": 6.0}, "mean_interband_ε2_from_800_to_2500_nm": 27}, "structure": {"cell": {"a": 7.987}, "sites": [["Hf", "8c", 0.25, 0.25, 0.25], ["Rh", "24e", 0.2569, 0, 0], ["B", "4a", 0, 0, 0]], "relaxed_in": "r²SCAN", "starting_structure": "a calculated one, made by putting other elements into a structure from the Materials Project or the Crystallography Open Database and relaxing it with the learned potential PET-OMat"}, "ground_state": {"method": "r²SCAN", "program": "dft", "energy_above_hull_meV_per_atom": 0, "magnetic_order": "none"}, "notes_on_the_results": {"notes": ["The mean ε₁ first rises through zero at 1.34 eV, but with an ε₂ of 15 that is too damped to count as a plasmon. The lowest zero that is sharp, or has little loss, is the plasmon at 12.24 eV.", "Up to 8 eV, the mean ε₂ of the transitions between bands has local peaks of 40 at 0.8 eV and 28 at 3.6 eV. It is already over 1 at 0.3 eV, the lowest energy that is looked at, so no onset is given. A clear window, in which it stays under 1 just above the plasmon, is looked for only where the plasmon lies under 5 eV.", "Between 0.5 and 5 eV, a small sphere of it in water absorbs with its most prominent peak at 4.84 eV, where its cross-section for each volume is 57 μm² per μm³ and ε is −4.0 + 9.1i. The sphere's plasmon needs ε₁ near −3.5 and a small ε₂."]}, "run_times": {"this_property": ["r²SCAN single point with independent-particle optics (9 atoms, 8×8×8 k-mesh, 160 bands, k·p interpolation between the k-points): 61 s on 4 vCPUs (AMD EPYC)."]}}